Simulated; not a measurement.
{"property": "migration barrier of a dopant or an impurity", "host": "SnO", "host_structure": "tetragonal", "guest": "Fe", "defect": "interstitial Fe", "charge": 1, "unpaired_electrons": 3, "choice_of_charge": "A rough first look in r²SCAN tried the charges +3, +2, +1 and 0, and set aside +3, for which it had no lowest form that held its carriers. This one was taken as the lowest of the rest over part of the gap. It needn't be the stable one at a given Fermi level.", "definition": "The highest point of the lowest path that was found on which the guest can travel without end in at least one direction, counted from the defect's lowest form (a form is a relaxed local minimum), at a fixed charge and spin. As for diffusion in equilibrium, the path needn't pass through that form, though a guest that starts there has to get out of it first. The guest may take a host atom's site while that atom stays beside it (within 3.3 Å for the lowest form, unless the path has a lower one, and about 4.7 Å on the way, or 0.3 Å more in the larger cell). It leaves out the energy to form the defect, and any trapping at others.", "method": "Plane-wave PAW DFT in our DFT code, on the host's r²SCAN lattice, with the supercell fixed and all atoms free. Forms were relaxed from many starts and joined by climbing-image elastic bands, in r²SCAN at 420 eV, in 64 sites with one mean-value k-point. The search then went on from its low forms and hops in 216 sites with one mean-value k-point. In all it took 185 relaxations and 115 bands in r²SCAN. r²SCAN's barrier is from single points on the deciding structures, at 520 eV with 2×2×2 k-points. HSE06's adds to each of those the change from r²SCAN to HSE06 in the 64-site cell, where both relaxed the forms and the bands. HSE06 had no search of its own. The number of unpaired electrons was held, and a path on which it changes could be lower. A charged cell has a uniform background, and no correction, which would nearly cancel in a barrier. There is no zero-point, thermal, spin–orbit or added dispersion term.", "known_errors": "Against measured barriers of interstitials, r²SCAN missed 13 in covalent semiconductors, mostly silicon, by 0.11 eV on average (at worst 0.75 too low); 5 of H, Li and He in TiO₂, SnO₂ and In₂O₃ by 0.42 eV on average (at worst 1.15 too low); and 10 loosely measured ones, most in nitrides, by 0.43 eV on average (at worst 1.15 too low). HSE06 did about as well. None was of a halogen or in HfO₂, ZrO₂ or Al₂O₃, and a measured barrier can include trapping or be along a harder direction. The search can miss a lower form or path. A second one, with other random starts and twice the effort, moved 3 of 97 barriers by over 0.1 eV. VASP, on the same structures, came within 0.02 eV of 18 r²SCAN barriers of closed-shell defects in hosts with a gap, on average, and 0.11 at worst.", "migration_barrier_eV": {"r2SCAN": 0.46, "HSE06": 0.43}, "r2SCAN_barrier_is_for_travel": "within the (0 0 1) plane", "directions": {"about": "These are r²SCAN's as relaxed, and those by extent count from form A. Directions and planes are in the conventional cell, and stand for their equivalents, which together may span more dimensions than one path does. All but the lowest had a lighter search, and so are upper bounds.", "r2SCAN_barriers_by_extent_of_travel_eV": {"within the (0 0 1) plane": 0.46, "in all three dimensions": 0.65}}, "path": {"about": "Structures and energies here are r²SCAN's as relaxed, before the final single points, and energies count from form A. A letter stands for all of a form's copies by symmetry, and a hop may be taken either way. Up to five of the lowest forms are listed, with those on the path. Other atoms than those named may lie well off their sites.", "forms": {"A": {"r2SCAN_energy_eV": 0.0, "is": "Fe between the sites. Nearest to the guest are 1 O at 2.04 Å and 1 Sn at 2.51 Å."}, "B": {"r2SCAN_energy_eV": 0.25, "is": "Fe between the sites, with a displaced Sn atom 2.5 Å from it. Nearest to the guest are 4 O at 1.92 to 2.08 Å."}, "C": {"r2SCAN_energy_eV": 0.28, "is": "Fe between the sites. Nearest to the guest are 2 O at 2.03 Å and 1 Sn at 2.44 Å."}, "D": {"r2SCAN_energy_eV": 0.35, "is": "Fe between the sites. Nearest to the guest are 2 O at 1.97 Å."}, "E": {"r2SCAN_energy_eV": 0.36, "is": "Fe between the sites. Nearest to the guest are 3 O at 2.17 to 2.36 Å, 3 Sn at 2.54 to 2.66 Å and 1 O at 2.65 Å."}}, "hops": [{"hop": 1, "between": ["A", "C"], "largest_moves": "Fe by 1.5 Å", "r2SCAN_energies_along_it_eV": [0.0, 0.14, 0.46, 0.39, 0.36, 0.29], "is_the_highest": true, "its_moments_or_occupations_change_on_the_way": true}], "a_sequence_of_hops_that_repeats": [1, 1], "at_the_highest_saddle": "Nearest to the guest are 1 O at 1.99 Å."}, "other_spins_with_energies_over_this_lowest_form": [{"unpaired_electrons": 1, "lowest_form_eV": {"r2SCAN_in_the_smaller_cell": 0.39}, "top_of_its_path_eV": {"r2SCAN_in_the_smaller_cell": 1.03}}], "r2SCAN_as_relaxed_by_sites_in_the_supercell_eV": {"64": 0.42, "216": 0.46, "64, for the larger cell's form and saddle": 0.42}, "structures": {"about": "The cells are the host's r²SCAN ones. The atoms are those within 4.5 Å of the guest, in Å from it, as r²SCAN relaxed them. The saddle needn't lie beside the lowest form.", "space_group": "P4/nmm (129)", "conventional_cell_ang": [[3.808, 0.0, 0.0], [0.0, 3.808, 0.0], [0.0, 0.0, 4.94]], "supercell_ang": [[-11.423, 11.423, 0.0], [-11.423, -11.423, 0.0], [11.423, 0.0, 14.819]], "lowest_form": ["Fe 0.00 0.00 0.00", "O 0.00 0.18 2.03", "Sn 0.00 -2.25 1.12", "Sn 0.00 2.32 1.10", "Sn 1.76 0.13 -1.88", "Sn -1.76 0.13 -1.89", "O 0.00 0.11 -3.23", "O 1.79 -1.95 2.27", "O -1.78 -1.95 2.28", "O 1.85 2.13 2.25", "O -1.84 2.14 2.25", "Sn -1.78 0.10 3.31", "Sn 1.79 0.11 3.31", "O 1.83 -1.84 -2.87", "O -1.82 -1.84 -2.87", "O 1.85 2.06 -2.89", "O -1.84 2.06 -2.90", "O -3.61 0.07 2.17", "O 3.62 0.07 2.17", "Sn -3.68 -1.82 1.02", "Sn 3.69 -1.82 1.02", "Sn -3.70 2.00 1.02", "Sn 3.71 1.99 1.01"], "highest_saddle": ["Fe 0.00 0.00 0.00", "O 0.81 -0.24 1.80", "Sn -1.01 -0.04 -2.28", "Sn 0.91 2.29 0.66", "Sn 0.88 -2.32 0.81", "O -0.90 1.93 1.88", "O -1.04 -2.12 1.95", "Sn -0.98 -0.08 3.04", "Sn 2.61 -0.06 -2.03", "O -2.80 -0.04 1.86", "Sn -2.85 1.84 0.69", "O 0.83 -0.06 -3.42", "Sn -2.88 -1.98 0.72", "O 2.62 1.93 1.86", "O -1.02 1.89 -3.24", "O -1.05 -1.98 -3.22", "O 2.73 -2.10 1.89", "Sn 2.66 -0.06 2.96", "O -2.89 -0.03 -3.19", "Sn -1.07 3.78 -2.03", "O 0.87 3.98 1.87"]}, "warnings_in_any_run_including_those_set_aside": {"cutoff_below_recommended": "The cutoff of 420 eV is below the recommended 500 eV.", "changed_orbitals": "An atom's p, d or f electrons moved to other orbitals or atoms between two SCF runs.", "changed_spin": "The magnetic moment of an atom or the cell changed by 1.6 Bohr magnetons between two SCF runs.", "neb_electronic_states": "The barrier may be based on energies from two different electronic states.", "neb_end_point": "The first end point is at least 0.016 eV higher than another geometry on the same side of the energy maximum, so the barrier from this end point is underestimated.", "lost_moment": "An atom or the cell lost its initial magnetic moment.", "barrier_in_doubt": "The path is highest at an end point, so it has no barrier, to the accuracy of force_tolerance.", "gap_may_close": "At image 2: The band gap may be spurious or overestimated because this calculation uses exact exchange with too few k-points."}, "run_times": ["a first look at one charge, with several r²SCAN relaxations side by side, in our DFT code (65 atoms): 855 s on 16 vCPUs (AMD EPYC).", "a stretch of the search, which is many r²SCAN relaxations and elastic bands, in our DFT code, 12 runs (65 atoms): 3,062 to 8,924 s each on 16 vCPUs (AMD EPYC, Intel Xeon).", "r²SCAN single point, in our DFT code, 6 runs (65 atoms): 17 to 42 s each on 16 vCPUs (AMD EPYC, Intel Xeon).", "a stretch of the search, which is many r²SCAN relaxations and elastic bands, in our DFT code (217 atoms): 6,742 s on 32 vCPUs (AMD EPYC).", "r²SCAN single point, at the higher cutoff and on the finer mesh, in our DFT code, 3 runs (217 atoms): 670 to 1,090 s each on 16 vCPUs (AMD EPYC, Intel Xeon).", "r²SCAN single point, at the higher cutoff and on the finer mesh, in our DFT code, 3 runs (217 atoms): 528 to 846 s each on 32 vCPUs (AMD EPYC, Intel Xeon).", "relaxations in r²SCAN and then in HSE06, in our DFT code (65 atoms): 428 s on 16 vCPUs (AMD EPYC).", "elastic bands in r²SCAN and then in HSE06, with their ends' relaxations, in our DFT code, 2 runs (65 atoms): 1,615 to 1,728 s each on 16 vCPUs (AMD EPYC).", "elastic bands in r²SCAN and then in HSE06, with their ends' relaxations, in our DFT code (65 atoms): 1,975 s on 32 vCPUs (AMD EPYC).", "HSE06 single point, in our DFT code (65 atoms): 364 s on 16 vCPUs (Intel Xeon)."]}